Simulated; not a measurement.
{"formula": "BaPtSi3", "space_group": "I4mm", "property": "surface energy and work function", "of": {"face": "(1 0 1)", "terminations": ["Si, with Pt at 0.43 Å beneath it as cut", "Ba, with Si at 1.04 Å beneath it as cut"]}, "method": {"name": "r²SCAN on a slab", "program": "dft", "known_error": "In our r²SCAN tests, work functions were 0.2 eV too low on average and up to 0.7 (37 faces of 16 crystals), and five elements' mean surface energies within 21% of measurement; compounds' are untested."}, "notes": ["The surface stress is rough: in our test on one face of a metal, it went from 0.8 to 1.9 N/m with the mesh and the thickness.", "The cut breaks 24.6 Ba–Si (3.31 to 3.40 Å), 12.3 Ba–Pt (3.47 to 3.54 Å), 4.1 Pt–Si (2.46 Å) and 4.1 Si–Si (2.61 Å) bonds per nm², for the two new faces together.", "The slab's two sides differ, so its energy and stress are their means, and any pair of numbers is in the order of the terminations.", "The slab is bare and stoichiometric. A learned potential (PET-OMat) chose its cut and starting positions, from which r²SCAN relaxed it, with its middle held. A reconstruction may have been missed, and no other thickness was tried.", "The values leave out spin–orbit coupling."], "values": {"mean_surface_energy_J_per_m2": 1.08, "work_function_eV": [5.03, 1.69], "mean_tensile_surface_stress_averaged_over_directions_N_per_m": 2.0, "outer_atoms_move_out_from_slab_middle_A": [{"Si": -0.22}, {"Ba": -0.03}]}, "structure": {"cell": {"a": 4.423, "c": 10.081}, "sites": [["Ba", "2a", 0, 0, 0], ["Pt", "2a", 0, 0, 0.3513], ["Si", "2a", 0, 0, 0.6074], ["Si", "4b", 0, 0.5, 0.2444]], "relaxed_in": "r²SCAN", "starting_structure": "a calculated one from the Materials Project", "slab": {"atoms": 20, "thickness_A": 16.2, "surface_cell": {"a": 4.42, "b": 5.93, "gamma": 111.9}}}, "ground_state": {"method": "r²SCAN", "program": "dft", "energy_above_hull_meV_per_atom": 14, "magnetic_order": "none"}, "notes_on_the_results": {"notes": ["Another cut of this face gives 0.95 J/m², as the mean of its two sides."]}, "run_times": {"this_property": ["The learned potential PET-OMat, first guess at the structure, which DFT may not use (5 atoms): 10 s on 4 vCPUs (AMD EPYC).", "The learned potential PET-OMat, screening and relaxations of candidate slabs, 4 runs (at most 112 atoms): from 25 s (1 face) to 3.8 min (12 faces) on 16 vCPUs (AMD EPYC), summing to 5.2 min.", "r²SCAN relaxation in a fixed cell, 5 runs (cell with vacuum, 5 steps): from 13 s (15 atoms, 81 k-points) to 79 s (40 atoms, 35 k-points) on 16 vCPUs (AMD EPYC), summing to 3.5 min.", "r²SCAN single point, 6 runs: from 23 s (10 atoms, 1,053 k-points) to 75 s (40 atoms, 70 k-points, cell with vacuum) on 16 vCPUs (AMD EPYC), summing to 4.4 min.", "r²SCAN single point, 4 runs: from 27 s (5 atoms, 13×13×13 k-mesh) to 53 s (5 atoms, 2,340 k-points) on 4 vCPUs (AMD EPYC), summing to 2.9 min.", "Together these used 3.7 vCPU-hours.", "These runs were for 5 cuts of its faces together."]}}